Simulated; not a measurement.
{"formula": "Ga3AlN4", "space_group": "Cm", "property": "point defect", "of": {"defect": "interstitial N"}, "method": {"name": "r²SCAN supercell at one k-point, searched from several starting structures in PBEsol, corrected for its size, and set against HSE06's band edges", "program": "VASP 6.6.1, with our DFT code for the band edges and the permittivity, and pydefect 0.10.1 for the correction", "known_error": "This sort of defect wasn't checked systematically, but donors' levels deeper than 0.1 eV were 0.4 eV from measured ones on average, and anion vacancies' 0.6 eV; formation energies were 0.5 eV off for Schottky and Frenkel pairs, nearly all in halides, and a like calculation of neutral oxygen vacancies was 0.8 eV off."}, "notes": ["Charges from +3 to −3 were calculated, in a supercell of 72 atoms whose images lie 9.5 Å apart. There, at one mean-value k-point, away from Γ, VASP relaxed 24 defect structures with PBEsol, and then, with r²SCAN, the best at each charge that the defect held. A relaxation stops, often at its first step in the second functional, once it is predicted to gain under 4 meV more in the first or 8 meV in the second, and that gain is counted. One that runs out of steps may have up to 50 meV left. The size correction (after Kumagai and Oba) uses a static permittivity of 9.0 to 10.1 by axis.", "N₂ is taken as no richer than at 1000 K and 1 bar, and all else is at 0 K.", "The remaining notes are on the crystal's structure and ground state.", "The gap in r²SCAN is typically 20 to 30% too narrow, by our tests."], "caution": "Some of these results are doubtful; see the notes after them.", "structure": {"cell": {"a": 11.647, "b": 3.164, "c": 5.477, "beta": 118.05}, "sites": [["Ga", "2a", 0, 0, 0], ["Ga", "2a", 0.2487, 0, 0.5817], ["Ga", "2a", 0.498, 0, 0.4964], ["Al", "2a", 0.7482, 0, 0.0808], ["N", "2a", 0.1908, 0, 0.1837], ["N", "2a", 0.4379, 0, 0.7712], ["N", "2a", 0.6879, 0, 0.6937], ["N", "2a", 0.9332, 0, 0.2651]], "relaxed_in": "r²SCAN", "starting_structure": "an ordered model of a disordered alloy, made by putting other elements into a structure from the Materials Project or the Crystallography Open Database and relaxing it with the learned potential PET-OMat"}, "values": {"host_band_gap_eV": 3.73, "stable_charges": [2, 1, 0, -1], "transition_levels": [{"charges": "+2/+1", "above_valence_band_eV": 0.35, "below_conduction_band_eV": 3.38}, {"charges": "+1/0", "above_valence_band_eV": 2.1, "below_conduction_band_eV": 1.63}, {"charges": "0/-1", "above_valence_band_eV": 2.72, "below_conduction_band_eV": 1.01}], "formation_energy_with_fermi_level_at_valence_band_top_eV": {"+3": 3.43, "+2": 3.38, "+1": 3.73, "0": 5.83, "-1": 8.55}, "formation_energy_with_fermi_level_in_mid_gap_eV": 5.59, "growth_for_these_energies": {"favours_the_defect": "most", "chemical_potentials_from_elements_at_0_K_eV": {"N": -1.03}, "in_equilibrium_with": ["N₂ gas at 1000 K and 1 bar"]}, "opposite_growth": {"chemical_potentials_from_elements_at_0_K_eV": {"N": -1.31}, "in_equilibrium_with": ["elemental Ga", "solid AlN from the Materials Project"], "adds_to_formation_energy_eV": 0.28}, "unpaired_electrons": {"+2": 1, "+1": 2, "0": 1, "-1": 0}, "capture_of_a_carrier": {"charge_before": 0, "captures": "hole", "zero_phonon_line_eV": 2.1, "relaxation_energy_eV": 1.03, "mean_phonon_energy_meV": null, "huang_rhys_factor": null, "classical_barrier_to_nonradiative_capture_eV": null, "emission_peak_if_radiative_eV": 1.07, "emission_width_at_300_K_eV": 0.72}}, "ground_state": {"method": "r²SCAN", "program": "our DFT code", "energy_above_hull_meV_per_atom": 4, "magnetic_order": "none"}, "notes_on_the_results": {"notes": ["Aligned by the mean electrostatic potential, HSE06's valence-band top lies 0.59 eV below r²SCAN's, and its conduction-band bottom 0.26 eV above r²SCAN's, whose gap is 2.89 eV with the supercell's settings. Unless it is said below, a deep level stays put while those edges move, so its depth changes by that edge's shift.", "At a charge of −1, it has 1 N at 1.46 Å. At a charge of 0, with one unpaired electron and 52% of the atoms' spin on one N, it has 1 N at 1.37 Å. At a charge of +1, with two unpaired electrons and 75% of the atoms' spin on two N, it has 1 N at 1.29 Å. At a charge of +2, with one unpaired electron and 73% of the atoms' spin on two N, it has 1 N at 1.23 Å.", "At a charge of +3 it or the atoms near it can rearrange, but the best such structure that was found misses being stable by 0.05 eV where it comes nearest: it has 1 N at 1.15 Å.", "These energies put the crystal 4 meV per atom above its competing phases of other formulas, which is within the functional's error, so it is taken as level with them, which narrows the chemical potentials' range or fixes them. From its element at 0 K, whatever else that would form, it costs 1.03 eV less.", "At a charge of 0 the defect can capture a hole from the valence-band top, which frees 2.10 eV. The atoms then rearrange, by 12.7 amu^½ Å in mass-weighted distance, and give 1.03 eV to phonons, so the emission peaks at 1.07 eV. Of that relaxation, 0.19 eV is the correction for the cell's size, mostly for the ions' polarisation beyond it. The motion and its forces are only those within the cell. An atom moves by 1.5 Å or more, so that distance is too long if a like site lies nearer. By the forces that set off that motion, the phonons' mean energy is 82 meV, and so the Huang–Rhys factor is 13. That makes the band 0.69 eV wide at half its height in the cold, and 0.72 eV at 300 K. The two states' parabolas cross 0.28 eV up, which is the classical barrier to capture without light. Any error in HSE06's gap passes into these energies. One pair of parabolas doesn't describe so long a move, so the phonons' energy, the Huang–Rhys factor and the barrier can't be trusted. In our tests in GaN, this method's emission peaks were 0.15 to 0.9 eV too low.", "With the Fermi level at the valence-band top, the formation energy is 13.93 eV at a charge of −2 and 17.70 eV at −3. By these runs those charges are never stable, and in a larger cell the defect may not keep them.", "The size correction reaches 2.1 eV, so the energy at a charge of +3 is less sure. The level (+2/+1) lies inside r²SCAN's own valence band, and would leave the gap if it moved with that edge to HSE06's. Each charge's spin was chosen in PBEsol, at a k-point that splits degenerate levels, so a higher one may be the true one. Only its likeliest places were calculated, so a lower one may have been missed. Only the nearest neighbours are listed, so longer bonds may be left out. HSE06 often makes so wide a gap too narrow, by a few tenths of an eV or, in the widest, by over 2 eV, so levels may lie further from one edge or both than is given, and one just inside the true gap may be missed. The edges' error also passes into the formation energies of charged states, and of those with a shallow or localised carrier.", "Another form of this crystal is 1 meV per atom lower, so this one may be unstable to a distortion that this supercell can't hold."]}, "run_times": {"this_property": ["Our DFT code, r²SCAN single point (8 atoms, 120 k-points): 7 s on 4 vCPUs (AMD EPYC).", "Our DFT code, HSE06 single point (8 atoms, 135 k-points): 28 s on 16 vCPUs (AMD EPYC).", "Our DFT code, r²SCAN single point with band energies (8 atoms, 243 k-points, bands at 4 k-points): 7 s on 4 vCPUs (AMD EPYC).", "Our DFT code, r²SCAN DFPT Γ-point phonons, permittivity and Born charges with their ground state (8 atoms, 200 k-points, further k-points of its own for the field's response): 19 s on 16 vCPUs (AMD EPYC).", "pydefect, finite-size charge corrections, 30 runs: 2 to 4 s each on 4 vCPUs, summing to 78 s.", "Its runs, timed or not, include those on the perfect crystal, and any on an element, but not those behind its hull of competing phases."]}}